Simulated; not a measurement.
{"material": "amorphous Si₇₂Ca₂₈ oxide", "nominal_atomic_percent": {"Ca": 10.29, "O": 63.24, "Si": 26.47}, "how_its_cells_were_made": "The learned potential PET-MAD-S 1.6 cooled 6 melts of about 98 atoms (starting temperature 4000 to 4400 K) at 87 to 96 K/ps, with its pressure corrected to DFT's, to 45% of their starting temperature, and then to 300 K in a few ps. VASP, in r²SCAN+rVV10 without spin, then relaxed each glass's atoms and volume at 0 K. Springs kept the hot anions from pairing. So fast a quench leaves more disorder than a real glass has, and the composition may really crystallise or unmix.", "cell": "Number 3 of 6. One cell's values scatter about the glass's.", "atoms_in_the_cell": {"Ca": 10, "O": 62, "Si": 26}, "structure": {"method": "A learned potential's quench, last relaxed in r²SCAN+rVV10 by our DFT code.", "cubic_cell_side_angstrom": 11.046, "positions_angstrom": {"Ca": [[1.95, 6.71, 6.86], [0.82, 10.87, 2.23], [2.41, 1.31, 11.01], [2.62, 4.03, 8.6], [4.76, 5.94, 4.9], [3.89, 5.69, 1.3], [9.5, 3.24, 3.68], [4.61, 9.61, 5.51], [8.78, 10.74, 3.85], [2.44, 0.34, 7.39]], "O": [[6.38, 0.4, 9.47], [5.18, 1.2, 3.06], [2.13, 9.97, 0.26], [0.45, 10.34, 9.13], [8.97, 5.23, 7.72], [9.53, 1.16, 2.32], [3.2, 4.9, 6.17], [10.05, 4.31, 5.45], [2.08, 1.61, 2.22], [4.32, 7.59, 6.72], [0.47, 9.41, 6.72], [0.31, 8.16, 10.65], [5.58, 2.07, 7.63], [5.96, 2.31, 0.12], [8.54, 1.47, 10.82], [6.79, 0.12, 1.08], [6.77, 4.17, 6.59], [2.67, 2.41, 6.74], [3.95, 3.45, 2.38], [5.57, 7.91, 4.4], [6.78, 3.79, 9.2], [8.66, 8.8, 5.59], [9.5, 7.14, 1.09], [8.25, 2.28, 7.61], [10.27, 3.22, 0.91], [2.43, 10.33, 5.34], [7.83, 6.36, 5.61], [0.27, 5.55, 0.04], [2.06, 3.32, 4.27], [4.59, 3.12, 4.85], [4.95, 7.97, 9.26], [4.24, 10.56, 1.26], [10.98, 10.16, 4.17], [4.86, 8.19, 1.74], [3.02, 6.39, 3.34], [6.6, 3.35, 2.99], [6.49, 6.35, 7.88], [5.64, 5.74, 2.78], [4.63, 10.71, 7.4], [8.29, 5.3, 2.6], [9.17, 9.37, 8.09], [2.86, 6.24, 8.94], [0.08, 0.75, 0.31], [7.77, 10.98, 6.51], [10.23, 0.59, 7.24], [6.13, 9.96, 3.19], [1.39, 7.99, 4.68], [9.56, 7.25, 3.74], [10.38, 6.79, 6.24], [2.39, 8.78, 8.98], [7.42, 7.87, 2.37], [3.7, 1.15, 9.25], [1.53, 4.19, 1.81], [8.99, 1.58, 5.05], [6.7, 4.72, 0.61], [4.38, 4.35, 10.44], [0.81, 7.18, 2.08], [3.2, 7.73, 0.14], [0.66, 4.98, 7.57], [6.6, 8.82, 7.32], [1.43, 3.25, 10.37], [2.53, 8.97, 2.55]], "Si": [[5.95, 8.29, 2.93], [10.35, 5.14, 6.77], [2.34, 3.09, 2.7], [5.07, 0.76, 8.48], [6.77, 4.8, 2.22], [1.95, 7.54, 3.2], [6.97, 1.08, 10.82], [3.39, 7.58, 9.55], [5.53, 7.66, 7.77], [8.68, 6.89, 2.44], [8.0, 9.45, 6.95], [3.07, 3.41, 5.58], [9.16, 7.26, 5.31], [5.87, 3.83, 10.55], [1.04, 9.56, 5.16], [0.01, 6.99, 0.69], [5.1, 2.78, 3.35], [6.83, 3.04, 7.77], [0.6, 4.0, 0.44], [10.57, 10.16, 7.81], [8.84, 1.21, 6.58], [5.56, 11.02, 2.09], [3.48, 9.06, 1.19], [9.86, 1.59, 0.78], [7.56, 5.54, 7.0], [1.29, 9.3, 10.08]]}}, "density": {"method": "The volume that VASP's r²SCAN+rVV10 gave after the learned potential's quench.", "known_error": "It was 4% from the measured density (root mean square) in 45 oxide glasses and dense films.", "g_per_cm3": 2.62}, "thermal_conductivity": {"method": "Calculated by the harmonic theory of Allen and Feldman, in r²SCAN+rVV10 without spin, by our plane-wave PAW DFT code. That relaxed the cell's atoms again at its volume, to 0.003 eV/Å, and found its force constants by perturbation theory, at 500 eV and Γ. They were interpolated to 4×4×4 wavevectors, with the long-ranged forces of the Born charges. A mode's diffusivity sums its couplings to the others by the heat flux, and we gave that sum's delta function a Gaussian's standard deviation of 1.4 meV, which is four spacings of the lower half of the modes. The modes have Bose–Einstein statistics, and the structure is frozen at every temperature. Anharmonicity, the long free paths of sound waves, any electrons' heat and a film's interfaces are left out.", "known_error": "It usually reads low, and it failed its check on films. For about 55 bulk oxide glasses at room temperature, it gave a median 0.8 of the measured value, and 0.65 to 1.1 for eight in ten. About a quarter of those were measured as diffusivities, which we multiplied by our own heat capacities. For 19 oxide and nitride films the median was 0.8 too, but that range was 0.5 to 1.6, and it predicted the changes between one laboratory's films no better than assuming none. In–Zn and In–Ga–Zn oxides read 0.45 to 0.75, and no oxide of Hf or Zr could be checked. Other temperatures are nearly unchecked, and the cold values can be much lower still, as Si₃N₄'s was at 100 K.", "at_300_k_w_per_m_k": 0.809, "along_x_y_and_z_at_300_k_w_per_m_k": [0.818, 0.846, 0.763], "by_temperature_w_per_m_k": {"100 K": 0.435, "150 K": 0.584, "200 K": 0.684, "250 K": 0.756, "300 K": 0.809, "400 K": 0.883, "500 K": 0.93, "600 K": 0.96}}, "dielectric_response": {"method": "Perturbation theory in r²SCAN+rVV10 by our DFT code, on a shifted 2×2×2 mesh, with the ions' part from the harmonic modes at Γ. One soft mode can dominate that part in a cell.", "known_error": "These weren't themselves checked against measurements. In 356 oxide cells both constants were a median 2% above those of a method in VASP, whose static constant erred by about 25% against measured oxides. That one was 1.6 to 1.8 times too high for five of nine films with much La or Zr, and only 0.4 to 0.6 of the four highest measured constants, those of Nb₂O₅, SrTa₂O₆, LaLuO₃ and a bismuth borate.", "electronic_dielectric_constant": 2.47, "static_dielectric_constant": 6.66, "mean_born_charges_e": {"Ca": 2.35, "O": -1.7, "Si": 3.16}}, "run_times": ["r²SCAN+rVV10 relaxation, perturbation theory with a field and Allen–Feldman sums in our DFT code (98 atoms): 388 s on 16 vCPUs (AMD EPYC)."]}